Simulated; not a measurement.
{"formula": "Fe2GeS4", "space_group": "Pnma", "property": "dielectric response", "method": {"name": "r²SCAN finite displacements for the vibrations and the Born charges, by forces and Berry phases, and HSE06 perturbation theory for the electronic permittivity, at 0 K, in its magnetic order", "program": "dft", "known_error": "In our tests of this method on magnetic insulators in which HSE06 gave a value, most of them with a U, the electronic permittivity was typically 5% from the measured one (12 crystals, whose mean errors reached 10%), and the static one typically 7% (15, many measured at room temperature, whose mean errors reached 21%)."}, "notes": ["Perturbation theory here doesn't take r²SCAN with spin, so the electronic permittivity is HSE06's, on the same structure.", "The indices and the reflectance, at normal incidence, hold well below the gap and above the vibrations, and the polarisability is by Clausius and Mossotti's relation. A single permittivity is a mean over directions, and the single index and the reflectance follow from the mean electronic permittivity. The principal indices are listed lowest first, and the birefringence is their spread.", "Tensors have x along a and y in the plane of a and b, and a Born tensor is that of the atom at its site's listed position, with a row for each direction of the field. An element's sites are numbered in the structure's order.", "The listed frequencies are harmonic, at Γ and transverse, with each degenerate set given once. Stability away from Γ wasn't calculated.", "The remaining notes are on the crystal's structure and ground state.", "A real form can lie above another if it is made at high pressure or temperature. DFT can also misrank two forms, as r²SCAN puts rutile above anatase, and hcp Co above bcc.", "r²SCAN's large moments can open a gap in a chalcogenide or pnictide of Fe, Co or Ni that is really a metal, as FeSe is, though a real gap may also be over twice as wide.", "r²SCAN can choose the wrong magnetic order, or give one to a crystal that really has none."], "caution": "Some of these results are doubtful; see the notes after them.", "values": {"static_permittivity": 11.7, "electronic_permittivity": 6.91, "ionic_permittivity": 4.77, "refractive_index": 2.63, "principal_refractive_indices": [2.541, 2.613, 2.728], "birefringence": 0.187, "reflectance_below_the_gap": 0.201, "electronic_polarisability_Å3_per_formula_unit": 20.7, "static_permittivity_tensor": [[10.7, 0, 0], [0, 12.6, 0], [0, 0, 11.7]], "electronic_permittivity_tensor": [[6.46, 0, 0], [0, 6.83, 0], [0, 0, 7.44]], "born_charges_e": [{"site": "Fe1", "mean": 2.06, "tensor": [[1.91, -0.6, 0.08], [-0.37, 2.37, 0.07], [0.03, -0.07, 1.9]]}, {"site": "Fe2", "mean": 2.3, "tensor": [[2.32, 0, 0.28], [0, 2.28, 0], [0.06, 0, 2.29]]}, {"site": "Ge", "mean": 2.86, "tensor": [[2.14, 0, -0.09], [0, 2.78, 0], [-0.1, 0, 3.65]]}, {"site": "S1", "mean": -1.67, "tensor": [[-1.74, 0, 0.22], [0, -1.51, 0], [0.23, 0, -1.76]]}, {"site": "S2", "mean": -1.79, "tensor": [[-1.31, 0, 0.23], [0, -1.54, 0], [0.03, 0, -2.53]]}, {"site": "S3", "mean": -1.88, "tensor": [[-1.66, 0.32, 0.04], [0.34, -2.2, 0.2], [-0.05, 0.36, -1.77]]}], "infrared_active_frequencies_cm-1": [62, 96, 102, 104, 114, 117, 118, 121, 126, 127, 160, 169, 173, 173, 184, 192, 195, 199, 205, 212, 247, 250, 251, 265, 268, 269, 273, 277, 338, 343, 371, 383, 394, 409, 412], "permittivity_that_each_adds": [0.04, 0.09, 0.05, 0.02, 0.03, 0.15, 0.09, 0.0, 0.05, 0.0, 0.21, 0.4, 0.0, 0.16, 0.18, 0.0, 0.85, 0.03, 0.41, 0.06, 0.28, 0.03, 0.23, 0.27, 0.12, 0.3, 0.01, 0.0, 0.1, 0.0, 0.28, 0.16, 0.0, 0.0, 0.16], "other_optical_frequencies_cm-1": [53, 61, 83, 83, 91, 102, 104, 104, 115, 119, 123, 129, 139, 142, 143, 151, 152, 154, 168, 171, 180, 181, 182, 185, 200, 224, 229, 230, 234, 243, 243, 256, 262, 267, 267, 282, 289, 342, 344, 364, 365, 368, 371, 377, 409, 411], "highest_polar_longitudinal_frequency_cm-1": 430}, "structure": {"cell": {"a": 12.36, "b": 7.164, "c": 5.915}, "sites": [["Fe", "4a", 0, 0, 0], ["Fe", "4c", 0.2274, 0.25, 0.4912], ["Ge", "4c", 0.4119, 0.25, 0.9199], ["S", "4c", 0.0756, 0.25, 0.7444], ["S", "4c", 0.4072, 0.25, 0.2948], ["S", "8d", 0.1664, 0.5061, 0.2498]], "relaxed_in": "r²SCAN", "starting_structure": "a measured one from the Crystallography Open Database"}, "ground_state": {"method": "r²SCAN", "program": "dft", "energy_above_hull_meV_per_atom": 42, "magnetic_order": "antiferromagnetic"}, "notes_on_the_results": {"notes": ["Of the 4.77 that the ions add to the mean permittivity, 0.85 comes from the vibration at 195 cm⁻¹ (kinetic energy 75% S and 20% Fe), 0.41 from that at 205 cm⁻¹ (51% S and 42% Fe) and 0.40 from that at 169 cm⁻¹ (82% Fe and 14% S). The lowest vibration that adds 0.1 or more is at 117 cm⁻¹ (75% Fe and 15% Ge), and adds 0.15. The polar vibrations' mean frequency, weighted by what each adds and taken over inverse squares, is 190 cm⁻¹. That leaves out those under 96 cm⁻¹, which together add only 0.04.", "The lowest optical vibration's kinetic energy is 39% Fe, 33% S and 28% Ge, and the highest one's 75% S and 25% Ge.", "Where the gap without exact exchange is narrow or closed, as it is here, HSE06's electronic permittivity can be far off.", "The structure's symmetry forbids piezoelectricity.", "For comparison, the crystal was relaxed again and calculated wholly in PBEsol, with a U of 3.5 eV on Fe. Its volume there is 0.1% larger. Its gap on the k-mesh is then 1.15 eV. That gives a mean electronic permittivity of 8.45 and a static one of 12.6, with the lowest vibration at 55 cm⁻¹. That relaxation, and any run in PBEsol with phonons or Berry phases, count in this record's times, but not in its values.", "The remaining notes are on the crystal's structure and ground state.", "The crystal lies 42 meV per atom above another structure of this formula, one from our own calculations in space group P-42m."]}, "run_times": {"this_property": ["r²SCAN finite-difference Γ-point phonons with their ground state (28 atoms, 80 k-points, spin-polarised): 68 min on 16 vCPUs (AMD EPYC).", "r²SCAN single point with Berry-phase polarisation, 26 runs (28 atoms, 126 k-points, spin-polarised): 76 s to 6.3 min each on 16 vCPUs (AMD EPYC), summing to 97 min.", "HSE06 single point (28 atoms, 18 k-points, spin-polarised): 2.3 min on 16 vCPUs (AMD EPYC).", "HSE06 DFPT permittivity and Born charges with their ground state (28 atoms, 18 k-points, further k-points of its own for the field's response, spin-polarised): 51 min on 32 vCPUs (AMD EPYC).", "PBEsol+U single point, 2 runs (28 atoms, 16 k-points, spin-polarised): 38 to 43 s each on 4 vCPUs (AMD EPYC).", "PBEsol+U single point (28 atoms, 80 k-points, spin-polarised): 54 s on 16 vCPUs (AMD EPYC).", "PBEsol+U search for the lowest filling of the orbitals (28 atoms, 6 k-points, spin-polarised, light settings): 85 s on 4 vCPUs (AMD EPYC).", "PBEsol+U relaxation (28 atoms, 16 k-points, spin-polarised, 5 steps): 23 s on 16 vCPUs (AMD EPYC).", "PBEsol+U single point with band energies, 2 runs (28 atoms, 80 k-points, spin-polarised): 30 s (bands at 26 k-points) and 61 s (bands at 80 k-points) on 16 vCPUs (AMD EPYC).", "PBEsol+U DFPT Γ-point phonons, permittivity and Born charges with their ground state (28 atoms, 48 k-points, 320-point k-mesh for the field's response in a reduced basis, spin-polarised): 2.2 h on 32 vCPUs (AMD EPYC).", "Together these used 144 vCPU-hours."]}}